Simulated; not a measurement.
{"formula": "Ca2AgNiN2", "space_group": "Pmmm", "property": "orbital make-up of the electronic states", "method": {"name": "r²SCAN, with Löwdin's projections of the states", "program": "our DFT code", "known_error": "In our tests on 61 crystals, our DFT code and VASP agreed within 0.05 eV on a centre and 1 point on a share nine times in ten, but another choice of orbitals often changes a share by 10 to 60% of itself, and typically moves a centre by 0.1 eV, or by 0.3 for an early metal's d and 0.7 for a metal's p."}, "notes": ["Our DFT code projects the states on free atoms' orbitals, made orthogonal by Löwdin's method, and our own script averages over energy, so counts and shares are approximate.", "A shell's centre is the mean energy of the middle 80% of its filled states, over all its element's atoms, and its marks are the means around their 10% and 90% points. Its count includes its share of the bonds, so a formally empty shell has one too.", "What a shell has below the lowest energy that is counted, as in the 2s bands of N, O and F, is left out, so its count can be short.", "Energies are from the Fermi level, and states are counted down to −12 eV. A shell may have gaps between its marks, so its centre is a mean and needn't be a level. Weight in a distant band can pull a mark far out, and the centre too.", "Densities of states are of both spins, and are converged to about 5%, except beside narrow peaks and in dips. Those at the Fermi level are averaged over about 0.1 eV, so beside a steep edge they take in its tail.", "The rest of the states lies in shells that aren't named, such as most elements' outer s, or in no orbital, as between the atoms. Most metals' empty p shells aren't projected on, so their neighbours' counts and shares take in part of that weight.", "The empty d shell of Ca is projected on for the shares, and not for the counts.", "The d shell of Ca is wide enough to take in part of the neighbours' states, so its weight at the Fermi level can be too high."], "values": {"filled_shells": {"Ag 4d": {"electrons_per_atom": 9.6, "centre_eV": -5.2, "lower_mark_eV": -6.0, "upper_mark_eV": -3.4}, "Ni 3d": {"electrons_per_atom": 8.6, "centre_eV": -2.21, "lower_mark_eV": -4.8, "upper_mark_eV": -1.1}, "N 2p": {"electrons_per_atom": 4.6, "centre_eV": -3.48, "lower_mark_eV": -6.1, "upper_mark_eV": -1.1}}, "states_at_the_fermi_level_per_eV_per_atom": 0.21, "mean_states_per_eV_per_atom_in_ranges_from_the_fermi_level": {"−1.5 to 0 eV": 0.45, "−0.3 to 0 eV": 0.2, "0 to 0.3 eV": 0.24, "0 to 1.5 eV": 0.21}, "shares_at_the_fermi_level_percent": {"Ni 3d": 50, "N 2p": 30, "Ca 3d": 11, "Ag 4d": 1, "the rest": 8}, "states_at_the_fermi_level_per_eV_per_atom_of_its_element": {"Ag 4d": 0.014, "Ca 3d": 0.071, "Ni 3d": 0.62, "N 2p": 0.19}}, "structure": {"cell": {"a": 3.488, "b": 4.107, "c": 6.686}, "sites": [["Ag", "1a", 0, 0, 0], ["Ca", "2t", 0.5, 0.5, 0.2519], ["Ni", "1c", 0, 0, 0.5], ["N", "1d", 0.5, 0, 0.5], ["N", "1e", 0, 0.5, 0]], "relaxed_in": "r²SCAN", "starting_structure": "a calculated one from the Open Quantum Materials Database"}, "ground_state": {"method": "r²SCAN", "program": "our DFT code", "energy_above_hull_meV_per_atom": 127, "magnetic_order": "none"}, "notes_on_the_results": {"notes": ["Within 1.5 eV of the Fermi level the density of states, per eV and atom and averaged over about 0.1 eV, is highest (1.10) at the lower end of that range. Within 1.5 eV of the Fermi level it is lowest (0.098) at +0.70 eV."]}, "run_times": {"this_property": ["Our DFT code, r²SCAN single point with density of states, 2 runs (6 atoms, 540 k-points, 3,040-point k-mesh for the density of states): 8 to 14 s each on 16 vCPUs (AMD EPYC).", "Of these, the runs added for the analysis of the shells (methods run: r²SCAN) used 2.1 vCPU-minutes.", "Of these, the runs added for the analysis of the Fermi level (methods run: r²SCAN) used 3.7 vCPU-minutes.", "A calculation may also rest on runs that weren't added for it."]}}